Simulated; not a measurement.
{"subject": "A step of wet etching: the Ge–O bond of Ge(GeH₃)₂(OH)–OGeH₃, attacked in water by H₃O⁺ (hydrolysis), with 3 further water molecules", "context": "The cluster is a free molecule that stands for one site of germanium's native oxide, with no lattice to hold it. The etchant is met in acid baths. Clusters and etchants are crossed systematically, so this needn't be a workable etch, and one step's rate isn't a film's etch rate.", "cluster_smiles": "[OH][Ge:1]([GeH3])([GeH3])[O:2][GeH3]", "etchant_smiles": "[OH3+:3]", "numbered_atoms": "1 is the centre, 2 leaves it, and 3 or an atom like it attacks. Protons on N, O, S and halogens are free to move, so the names are of the starting forms.", "total_charge": 1, "method": {"search": "A learned potential (OrbMol-v2), with a correction for the solvent that we fitted to DFT, searched at random for the complexes, intermediates and saddles, with protons passing directly or by way of the other molecules. It kept only paths on which the named etchant breaks the named bond, though a water may bind the centre too, and which leave the cluster's other bonds whole. So an attack by another of the molecules, on another bond or on a capping group may be faster. Most of that search ran on a quicker network that we taught to copy the potential, which then refined the lowest. All structures are closed shells, so no path by way of radicals, or of the solid's own electrons and holes, was searched.", "structures_and_vibrations": "B3LYP-D4 in PySCF, in a C-PCM continuum of water with SMD's radii (but at least 2 Å for metals), then converged the lowest candidates, followed each saddle downhill to both its ends by relaxations in short steps, and gave the vibrations, by differences of its forces. Its basis is def2-SVP on H to F, and def2-TZVP on heavier atoms without the main groups' f functions, with diffuse functions on N, chalcogens and halogens. Every structure, vibration and energy here is from DFT or beyond. ", "energies": "Final energies are single points by PySCF, in the def2-TZVPD basis with density fitting, in SMD's continuum of water at 25 °C, with SMD18's radii for Br and I and at least 2 Å for each metal. Elements past Kr have def2's scalar-relativistic core potentials, and there is no other relativity, no spin–orbit coupling and no counterpoise correction. The second continuum is C-PCM, with 1.2 times the van der Waals radii (1.32 Å for H, and at least 2.4 Å for metals) and no surface tensions. The values in a vacuum are on the same structures. There most ions with two or more negative charges don't bind their last electrons, which only the basis holds in. CCSD(T) is a composite estimate of its basis limit in a vacuum, with ωB97M-V's solvation energy added: Hartree–Fock in quadruple zeta, MP2's correlation extrapolated from triple and quadruple zeta (both by PySCF), and Psi4's DLPNO-CCSD(T) less its local MP2 in triple zeta, with its normal cut-offs, but for a tight one on pairs and looser ones on triples. The bases are jun-cc-pV(n+d)Z for H, B to F and Al to Cl, cc-pwCVnZ for the d block, and aug-cc-pwCVnZ less its highest diffuse shell for the heavier p block, with core potentials from Cu on. The d block's outer cores and the heavier p block's d shells are correlated, and other cores are frozen. On 14 small reactions of ours, the local approximation was 0.014 eV (0.6% of their mean size) from canonical CCSD(T) on average, and at most 0.04 eV (3%), and bound every complex a little too weakly.", "charges_and_bond_orders": "Charges, Wiberg's bond orders (both in intrinsic atomic orbitals) and frontier levels are ωB97M-V's in SMD. Atoms are numbered by their lines in that point's own structure, and angles are in degrees.", "free_energies": "A free energy adds to each method's energy the zero-point and thermal terms of a rigid rotor and harmonic oscillator, with Grimme's free-rotor entropy for soft modes, at 1 mol/L. Each state is the lowest arrangement that was found for it, with no symmetry number or entropy of conformers, so values are for one bond. Changes of conformer and of hydrogen bonds, the moves of protons away from an intermediate's centre or within the reactants' and products' complexes, and a metal's uptake of water are all taken to be fast.", "barriers_and_rates": "The barrier is the largest rise in free energy along the path, from the separate reactants, their complex, or any intermediate that is reached before that rise's top. B3LYP-D4, with estimated thermal terms, judges which minima off the path are so reached. But where such a minimum seemed deep enough to raise the barrier, and its way in lay within about 30 kJ/mol of that top, ωB97M-V at 25 °C settles it for all methods. Every method's barrier is along the path that is lowest by ωB97M-V, which needn't be its own lowest. Rates are Eyring's, with no tunnelling or recrossing. The continuum is that of pure water at 25 °C at every temperature, which is a rough stand-in for a hot or concentrated bath, and its own entropy is counted in the energy. Bringing molecules together costs a gas's entropy here, so a barrier from the separate reactants probably grows too fast with temperature, by roughly 15 kJ/mol in 100 K, and these rates give no reliable activation energy."}, "known_errors": "These calculations missed their check against measurements, in every method. On 31 measured rates of molecules in water, ωB97M-V's barriers are 13 kJ/mol (17%) off on average, which is over a hundredfold in rate. It orders 49 of 53 clearly different pairs of molecules' rates rightly, but its differences are about as far off as the measured ones are large. Against 19 etch rates of Si, Ge and their compounds, each taken as one site's barrier, it's 27 kJ/mol (30%) off, and orders only 16 of 21 clear pairs rightly, so it doesn't predict selectivities. Its 22 activation energies are 30 kJ/mol (51%) too low on average. No molecule tested an oxidation, fluoride's attack on Si, or any bond of Si or Ge but Si–O, and nothing tested HfO₂, ZrO₂, a low-k film or any III–V compound but AlN. Water's own path also runs in such a bath, so a barrier above water's doesn't mean that this etchant slows the step. In our own tests, three new searches in place of the one, with an earlier and less thorough way of following them up, moved 102 barriers by 4 kJ/mol (6%) on average, 13 of them by over 10, and by at most 26. Converging and vibrating the structures again in a triple-zeta basis on every atom moved 21 smaller cases' barriers by 1.2 kJ/mol (1.4%) on average, and by at most 4. The forces leave out the grid's response. Adding it, on a finer grid, moved 34 structures' free energies by 0.3 kJ/mol on average (0.4% of a typical barrier), and by at most 3.", "separate_reactants": {"about": "The zero of every level is the cluster alone at 1 mol/L, and the etchant together with its waters at 1 mol/L, each in the continuum.", "cluster": {"centre": "Ge2", "centre's_charge": 0.92, "centre's_neighbours": [{"atoms": "Ge2–O5", "group": "O(Ge), which leaves", "length_ang": 1.813, "bond_order": 0.76, "charge": -0.95, "hydrogen_bonds_accepted": 0}, {"atoms": "Ge2–O1", "group": "OH", "length_ang": 1.835, "bond_order": 0.73, "charge": -0.89, "hydrogen_bonds_accepted": 0, "angle_from_the_leaving_atom": 105}, {"atoms": "Ge2–Ge3", "group": "GeH₃", "length_ang": 2.453, "bond_order": 0.92, "charge": 0.24, "angle_from_the_leaving_atom": 111}, {"atoms": "Ge2–Ge4", "group": "GeH₃", "length_ang": 2.439, "bond_order": 0.94, "charge": 0.28, "angle_from_the_leaving_atom": 105}], "highest_filled_eV": -9.045, "lowest_empty_eV": 0.927}, "etchant_with_its_waters": {"molecules": "H₃O⁺ + 3 H₂O", "highest_filled_eV": -12.24, "imaginary_modes_counted_as_real_per_cm": ["30i"]}}, "mechanism": "associative: the centre takes a new group, and the bond breaks afterwards", "lowest_path_found": [{"point": "the reactants' complex", "molecules": "Ge₄H₁₁O₂⁺ + 4 H₂O", "free_energy_at_25_C_kJ_per_mol": {"ωB97M-V": 15.5, "PBE0-D3(BJ)": 10.4, "r²SCAN-D4": 13.5, "LC-ωPBE-D3(BJ)": 16.5, "ωB97M-V in C-PCM": 27.3}, "energy_without_thermal_terms_by_ωB97M-V_kJ_per_mol": -58.4, "centre": "Ge2", "centre's_charge": 0.87, "centre's_neighbours": [{"atoms": "Ge2–O5", "group": "O(Ge), which leaves", "length_ang": 1.807, "bond_order": 0.78, "charge": -0.9, "hydrogen_bonds_accepted": 1}, {"atoms": "Ge2–O1", "group": "OH₂", "length_ang": 1.926, "bond_order": 0.57, "charge": -0.69, "hydrogen_bonds_accepted": 0, "angle_from_the_leaving_atom": 101}, {"atoms": "Ge2–Ge3", "group": "GeH₃", "length_ang": 2.452, "bond_order": 0.94, "charge": 0.3, "angle_from_the_leaving_atom": 114}, {"atoms": "Ge2–Ge4", "group": "GeH₃", "length_ang": 2.446, "bond_order": 0.94, "charge": 0.31, "angle_from_the_leaving_atom": 107}]}, {"point": "saddle 1", "what": "Between the two ends of its descents, Ge2–O9 forms.", "unstable_mode_per_cm": "103i", "that_mode_mostly_changes": ["Ge2–O9"], "free_energy_at_25_C_kJ_per_mol": {"ωB97M-V": 30.9, "PBE0-D3(BJ)": 34.0, "r²SCAN-D4": 35.6, "LC-ωPBE-D3(BJ)": 36.3, "ωB97M-V in C-PCM": 45.7}, "energy_without_thermal_terms_by_ωB97M-V_kJ_per_mol": -40.6, "centre": "Ge2", "centre's_charge": 0.88, "centre's_neighbours": [{"atoms": "Ge2–O5", "group": "OH(Ge), which leaves", "length_ang": 1.91, "bond_order": 0.59, "charge": -0.76, "hydrogen_bonds_accepted": 0}, {"atoms": "Ge2–O1", "group": "OH", "length_ang": 1.831, "bond_order": 0.72, "charge": -0.83, "hydrogen_bonds_accepted": 1, "angle_from_the_leaving_atom": 94}, {"atoms": "Ge2–Ge3", "group": "GeH₃", "length_ang": 2.454, "bond_order": 0.93, "charge": 0.29, "angle_from_the_leaving_atom": 101}, {"atoms": "Ge2–Ge4", "group": "GeH₃", "length_ang": 2.452, "bond_order": 0.94, "charge": 0.3, "angle_from_the_leaving_atom": 108}, {"atoms": "Ge2–O9", "group": "OH₂", "length_ang": 3.081, "bond_order": 0.05, "charge": -0.8, "hydrogen_bonds_accepted": 1, "angle_from_the_leaving_atom": 158}]}, {"point": "intermediate 1", "what": "an adduct", "molecules": "Ge₄H₁₃O₃⁺ + 3 H₂O", "free_energy_at_25_C_kJ_per_mol": {"ωB97M-V": 26.9, "PBE0-D3(BJ)": 33.6, "r²SCAN-D4": 32.8, "LC-ωPBE-D3(BJ)": 34.7, "ωB97M-V in C-PCM": 33.1}, "energy_without_thermal_terms_by_ωB97M-V_kJ_per_mol": -49.6, "centre": "Ge2", "centre's_charge": 0.86, "centre's_neighbours": [{"atoms": "Ge2–O5", "group": "OH(Ge), which leaves", "length_ang": 1.986, "bond_order": 0.49, "charge": -0.77, "hydrogen_bonds_accepted": 0}, {"atoms": "Ge2–O1", "group": "OH", "length_ang": 1.835, "bond_order": 0.72, "charge": -0.82, "hydrogen_bonds_accepted": 1, "angle_from_the_leaving_atom": 89}, {"atoms": "Ge2–Ge3", "group": "GeH₃", "length_ang": 2.453, "bond_order": 0.93, "charge": 0.29, "angle_from_the_leaving_atom": 96}, {"atoms": "Ge2–Ge4", "group": "GeH₃", "length_ang": 2.446, "bond_order": 0.94, "charge": 0.3, "angle_from_the_leaving_atom": 103}, {"atoms": "Ge2–O9", "group": "OH₂", "length_ang": 2.454, "bond_order": 0.19, "charge": -0.75, "hydrogen_bonds_accepted": 0, "angle_from_the_leaving_atom": 167}]}, {"point": "saddle 2", "what": "Between the two ends of its descents, Ge2–O5 breaks and H25 moves from O8 to O10.", "unstable_mode_per_cm": "549i", "that_mode_mostly_changes": ["O10–H25", "O8–H25"], "free_energy_at_25_C_kJ_per_mol": {"ωB97M-V": 30.0, "PBE0-D3(BJ)": 30.6, "r²SCAN-D4": 30.9, "LC-ωPBE-D3(BJ)": 31.4, "ωB97M-V in C-PCM": 33.2}, "energy_without_thermal_terms_by_ωB97M-V_kJ_per_mol": -30.0, "centre": "Ge2", "centre's_charge": 0.86, "centre's_neighbours": [{"atoms": "Ge2–O5", "group": "OH(Ge), which leaves", "length_ang": 2.66, "bond_order": 0.11, "charge": -0.83, "hydrogen_bonds_accepted": 0}, {"atoms": "Ge2–O1", "group": "OH", "length_ang": 1.829, "bond_order": 0.74, "charge": -0.81, "hydrogen_bonds_accepted": 1, "angle_from_the_leaving_atom": 81}, {"atoms": "Ge2–Ge3", "group": "GeH₃", "length_ang": 2.442, "bond_order": 0.95, "charge": 0.31, "angle_from_the_leaving_atom": 84}, {"atoms": "Ge2–Ge4", "group": "GeH₃", "length_ang": 2.44, "bond_order": 0.94, "charge": 0.32, "angle_from_the_leaving_atom": 77}, {"atoms": "Ge2–O8", "group": "OH₂", "length_ang": 1.947, "bond_order": 0.55, "charge": -0.73, "hydrogen_bonds_accepted": 0, "angle_from_the_leaving_atom": 178}], "other_changing_bonds": [{"atoms": "O8–H25", "length_ang": 1.184, "bond_order": 0.45}, {"atoms": "O10–H25", "length_ang": 1.233, "bond_order": 0.4}]}, {"point": "the products' complex", "molecules": "Ge₃H₈O₂ + GeH₅O⁺ + 3 H₂O", "free_energy_at_25_C_kJ_per_mol": {"ωB97M-V": 21.9, "PBE0-D3(BJ)": 16.0, "r²SCAN-D4": 19.1, "LC-ωPBE-D3(BJ)": 22.1, "ωB97M-V in C-PCM": 37.8}, "energy_without_thermal_terms_by_ωB97M-V_kJ_per_mol": -53.8, "centre": "Ge2", "centre's_charge": 0.88, "centre's_neighbours": [{"atoms": "Ge2–O5", "group": "OH₂(Ge), which leaves", "length_ang": 3.705, "bond_order": 0, "charge": -0.7, "hydrogen_bonds_accepted": 0}, {"atoms": "Ge2–O1", "group": "OH", "length_ang": 1.842, "bond_order": 0.72, "charge": -0.83, "hydrogen_bonds_accepted": 1}, {"atoms": "Ge2–Ge3", "group": "GeH₃", "length_ang": 2.444, "bond_order": 0.95, "charge": 0.29}, {"atoms": "Ge2–Ge4", "group": "GeH₃", "length_ang": 2.447, "bond_order": 0.94, "charge": 0.29}, {"atoms": "Ge2–O10", "group": "OH", "length_ang": 1.847, "bond_order": 0.71, "charge": -0.81, "hydrogen_bonds_accepted": 1}]}], "barrier": {"at_25_C_kJ_per_mol": {"ωB97M-V": 30.9, "PBE0-D3(BJ)": 34.0, "r²SCAN-D4": 35.6, "LC-ωPBE-D3(BJ)": 36.3, "ωB97M-V in C-PCM": 45.7}, "range_over_the_methods_kJ_per_mol": 14.8, "that_range_as_percent_of_ωB97M-V's_barrier": 48, "by_ωB97M-V_it_runs": "from the separate reactants to saddle 1", "its_parts_by_ωB97M-V_kJ_per_mol": {"energy_in_a_vacuum": -92.6, "the_continuum": 52.0, "zero_point_energy": 11.1, "thermal_enthalpy": -3.2, "minus_T_times_entropy": 63.5}, "the_same_rise_by_the_structures'_B3LYP-D4_kJ_per_mol": 27.4}, "rates": [{"celsius": 25, "barrier_by_ωB97M-V_kJ_per_mol": 30.9, "log10_of_the_rate_per_second_with_1_mol_per_L_of_etchant": {"ωB97M-V": 7.4, "PBE0-D3(BJ)": 6.8, "r²SCAN-D4": 6.6, "LC-ωPBE-D3(BJ)": 6.4, "ωB97M-V in C-PCM": 4.8}, "log10_of_the_dilute_rate_constant_from_the_separate_reactants_by_ωB97M-V_L_per_mol_s": 7.4}, {"celsius": 80, "barrier_by_ωB97M-V_kJ_per_mol": 42.1, "log10_of_the_rate_per_second_with_1_mol_per_L_of_etchant": {"ωB97M-V": 6.6, "PBE0-D3(BJ)": 6.2, "r²SCAN-D4": 5.9, "LC-ωPBE-D3(BJ)": 5.8, "ωB97M-V in C-PCM": 4.4}}, {"celsius": 160, "barrier_by_ωB97M-V_kJ_per_mol": 58.3, "log10_of_the_rate_per_second_with_1_mol_per_L_of_etchant": {"ωB97M-V": 5.9, "PBE0-D3(BJ)": 5.6, "r²SCAN-D4": 5.4, "LC-ωPBE-D3(BJ)": 5.3, "ωB97M-V in C-PCM": 4.1}}], "net_reaction": {"about": "That bond's reaction with the neutral reagent, between separate molecules in the continuum with no explicit water, each at 1 mol/L but for water, which is pure. Against eight measured equilibria, ωB97M-V's net reactions are 28 kJ/mol (109%) too favourable for the four in which HF replaces a borate's OH, and 6 (47%) off on average for the rest.", "smiles": "O + [OH][Ge]([GeH3])([GeH3])[O][GeH3] >> [OH][GeH3] + [OH][Ge]([OH])([GeH3])[GeH3]", "free_energy_at_25_C_kJ_per_mol": {"ωB97M-V": -5.1, "PBE0-D3(BJ)": -4.4, "r²SCAN-D4": -5.3, "LC-ωPBE-D3(BJ)": -2.8, "CCSD(T)": -2.5, "ωB97M-V in C-PCM": -2.3}, "energy_without_thermal_terms_by_ωB97M-V_kJ_per_mol": 11.5}, "other_saddles_or_held_points": {"about": "These are the structures' own B3LYP-D4 energies, with no thermal terms, above the reactants' complex. None is on the paths above.", "list": [{"between": ["the reactants' complex", "the products' complex"], "is_a_saddle": false, "energy_kJ_per_mol": 52.8, "changing_bonds_ang": ["Ge–O 3.46"]}]}, "starts_in_the_search": 10410, "series": ["Ge–OGeH₃, with GeH₃ or OH on the centre, in which what changes is the number of OH groups on the centre", "Ge(GeH₃)₂(OH)–OGeH₃ with each etchant"], "structures_ang": {"the separate cluster": ["O 1.586 -0.625 1.327", "Ge 0.327 0.317 0.381", "Ge 1.008 0.355 -1.976", "Ge 0.019 2.385 1.636", "O -1.219 -0.607 0.584", "Ge -1.662 -2.216 -0.129", "H 1.967 -1.343 0.797", "H 1.579 -1.018 -2.381", "H -0.203 0.690 -2.867", "H 2.093 1.432 -2.166", "H 1.298 3.238 1.549", "H -0.282 2.057 3.111", "H -1.160 3.172 1.034", "H -3.175 -2.339 0.105", "H -0.875 -3.307 0.620", "H -1.300 -2.191 -1.625"], "the reactants' complex": ["O -1.571 0.380 0.305", "Ge -0.630 -1.293 0.457", "Ge -1.856 -2.728 -1.109", "Ge -0.451 -1.619 2.874", "O 1.010 -0.815 -0.135", "Ge 1.732 -0.985 -1.810", "O 1.722 1.557 0.956", "O -1.170 1.523 -1.936", "O 1.003 2.988 -1.286", "O -0.700 2.043 2.060", "H -1.290 1.057 1.024", "H -3.054 -3.316 -0.349", "H -2.329 -1.871 -2.294", "H -0.911 -3.842 -1.582", "H -1.788 -1.225 3.519", "H 0.691 -0.733 3.396", "H -0.145 -3.103 3.131", "H 0.566 -0.989 -2.812", "H 2.642 0.240 -1.956", "H 2.510 -2.309 -1.817", "H 1.564 0.638 0.616", "H -1.441 0.836 -0.616", "H 2.602 1.555 1.362", "H -0.351 2.066 -1.767", "H -0.900 0.846 -2.577", "H 1.712 2.947 -1.946", "H 1.364 2.526 -0.491", "H 0.257 1.939 1.826", "H -0.790 1.686 2.957"], "saddle 1": ["O 1.138 0.958 0.305", "Ge 0.421 -0.727 0.330", "Ge -1.107 -1.289 -1.507", "Ge 2.048 -2.335 1.214", "O -0.817 -0.330 1.730", "Ge -0.550 -0.187 3.590", "O -0.735 2.522 -0.843", "O -2.549 1.267 0.785", "O 2.306 -0.197 -2.048", "O 0.450 1.519 -3.215", "H 1.638 0.346 -2.531", "H -0.286 -1.901 -2.652", "H -1.880 -0.054 -1.986", "H -2.079 -2.338 -0.938", "H 1.286 -3.485 1.891", "H 2.970 -1.622 2.214", "H 2.850 -2.857 0.011", "H 0.384 -1.360 3.874", "H 0.077 1.193 3.801", "H -1.969 -0.332 4.139", "H -0.613 3.472 -0.694", "H 0.009 2.072 -0.362", "H -2.002 1.789 0.143", "H -3.205 0.799 0.245", "H 1.873 0.943 -0.334", "H -1.569 0.295 1.376", "H 2.173 -1.102 -2.366", "H -0.223 1.032 -3.715", "H -0.040 1.910 -2.457"], "intermediate 1": ["O 0.962 1.069 0.370", "Ge 0.488 -0.695 0.195", "Ge -1.188 -1.332 -1.480", "Ge 2.161 -2.227 1.108", "O -0.785 -0.465 1.702", "Ge -0.373 -0.063 3.487", "O -0.937 2.454 -0.917", "O -2.667 1.043 0.737", "O 2.003 -0.437 -1.719", "O 0.722 1.563 -3.066", "H 1.569 0.250 -2.291", "H -2.348 -2.033 -0.751", "H -0.504 -2.316 -2.445", "H -1.705 -0.109 -2.248", "H 2.550 -3.198 -0.019", "H 1.560 -3.000 2.293", "H 3.384 -1.412 1.557", "H -1.186 -1.076 4.298", "H 1.139 -0.277 3.549", "H -0.820 1.389 3.670", "H -0.916 3.411 -0.766", "H -0.194 2.077 -0.376", "H -2.166 1.597 0.088", "H -3.311 0.547 0.208", "H 1.818 1.241 -0.054", "H -1.577 0.084 1.367", "H 2.059 -1.238 -2.263", "H 0.193 1.241 -3.812", "H 0.066 1.912 -2.423"], "saddle 2": ["O -0.266 -1.186 -1.142", "Ge 1.013 -0.255 -0.223", "Ge -0.050 0.686 1.764", "Ge 3.262 -1.126 -0.590", "O 1.015 -2.505 1.196", "Ge -0.575 -3.422 1.238", "O -2.582 0.165 -1.526", "O 1.026 1.359 -1.314", "O -1.624 3.985 0.475", "O -1.137 2.392 -1.626", "H 0.101 -1.724 -1.861", "H 0.429 2.141 1.921", "H 0.351 -0.135 2.998", "H -1.573 0.650 1.564", "H 3.132 -2.485 -1.296", "H 3.952 -1.290 0.773", "H 4.052 -0.140 -1.471", "H -0.632 -4.124 -0.121", "H -1.707 -2.403 1.434", "H -0.481 -4.408 2.413", "H 1.310 -2.269 2.089", "H -3.110 0.069 -0.718", "H -1.787 -0.411 -1.385", "H 1.468 1.252 -2.173", "H -0.022 1.885 -1.480", "H -1.002 3.761 1.188", "H -1.459 4.923 0.289", "H -1.779 1.624 -1.568", "H -1.324 2.990 -0.849"], "the products' complex": ["O -0.186 1.589 0.499", "Ge -0.445 0.082 1.527", "Ge 1.261 0.248 3.269", "Ge -2.838 -0.223 1.939", "O -0.743 -1.072 -1.981", "Ge -2.470 -0.355 -2.228", "O 1.137 0.216 -3.124", "O 2.732 -1.154 0.091", "O 2.130 1.351 -0.877", "O 0.039 -1.297 0.397", "H -0.915 1.725 -0.128", "H 1.621 -1.171 3.741", "H 0.708 1.068 4.447", "H 2.504 0.942 2.684", "H -3.215 -1.683 1.639", "H -3.626 0.731 1.026", "H -3.130 0.104 3.414", "H -2.679 -0.520 -3.732", "H -2.386 1.099 -1.756", "H -3.321 -1.261 -1.344", "H 1.804 -0.372 -3.510", "H 1.587 0.676 -2.368", "H 0.015 -0.571 -2.473", "H 3.181 -1.118 0.949", "H 2.684 -0.217 -0.214", "H 2.661 2.161 -0.864", "H 1.302 1.544 -0.363", "H 1.030 -1.344 0.318", "H -0.441 -1.178 -0.981"]}, "run_times": ["search by a learned potential (OrbMol-v2) plus a model of solvation (29 atoms): 950 s on 32 vCPUs (AMD EPYC).", "convergence of saddles, with the descents to their ends, by B3LYP-D4 in C-PCM water, in PySCF, 5 runs (29 atoms): 820 to 1,839 s each on 16 vCPUs (AMD EPYC, Intel Xeon).", "relaxation of the lowest candidates by B3LYP-D4 in C-PCM water, in PySCF, 3 runs (29 atoms): 782 to 898 s each on 16 vCPUs (AMD EPYC).", "vibrations by B3LYP-D4 in C-PCM water, in PySCF, 5 runs (29 atoms): 1,167 to 1,504 s each on 32 vCPUs (AMD EPYC, Intel Xeon).", "def2-TZVPD single points in PySCF, in four functionals in SMD water, and in ωB97M-V also in C-PCM and a vacuum, 8 runs (29 atoms): 669 to 976 s each on 8 vCPUs (AMD EPYC, Intel Xeon).", "search by a learned potential (OrbMol-v2) plus a model of solvation, 3 runs (13 to 16 atoms): 85 to 310 s each on 16 vCPUs (AMD EPYC, Intel Xeon).", "relaxation of the lowest candidates by B3LYP-D4 in C-PCM water, in PySCF (16 atoms): 295 s on 8 vCPUs (AMD EPYC).", "vibrations by B3LYP-D4 in C-PCM water, in PySCF, 2 runs (13 to 16 atoms): 180 to 342 s each on 16 vCPUs (AMD EPYC, Intel Xeon).", "relaxation of the lowest candidates by B3LYP-D4 in C-PCM water, in PySCF, 4 runs (3 to 13 atoms): 17 to 264 s each on 4 vCPUs (AMD EPYC).", "vibrations by B3LYP-D4 in C-PCM water, in PySCF, 3 runs (3 to 13 atoms): 7 to 149 s each on 4 vCPUs (AMD EPYC, Intel Xeon).", "search by a learned potential (OrbMol-v2) plus a model of solvation, 2 runs (3 to 6 atoms): 10 to 14 s each on 4 vCPUs (AMD EPYC).", "def2-TZVPD single points in PySCF, in four functionals in SMD water, and in ωB97M-V also in C-PCM and a vacuum, 5 runs (3 to 16 atoms): 18 to 403 s each on 4 vCPUs (AMD EPYC)."]}